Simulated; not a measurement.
{"series": "infrared bands: recombinative desorption, as the site's atoms change (reaction: Cl* + H* → HCl(g); crystal: Si; face: (001)-2×1; cover of the other sites: none; site: neighbouring atoms of two dimers in one row)", "what_changes": "the site's atoms", "about": "These values are gathered from the members' own records, and the series may have further members that aren't given here. A pair of members is compared in the methods that have both. The methods disagree on it if two put it in opposite orders, each by more than any stated margin, and it's otherwise too close to tell if one is within that margin. Signs are counted likewise. A percentage is null where the mean size is within the margin. Agreement between methods doesn't show that they're right.", "quantities": [{"quantity": "the harmonic wavenumber of the mean A–H stretch of AH, before the step, in cm⁻¹", "methods_and_checks": ["Plane-wave PAW DFT on slabs in VASP 6.6.1, with each method's force constants at its own minimum, for the atoms around the named group alone. In the quantity's name, M stands for an added group's central atom, A for one of the face's own atoms other than C, N, O or a chalcogen, and Hal for a halogen. A mean is over r²SCAN+rVV10's modes of that motion, by our code's assignment, whatever their phase or intensity, so neither it nor a highest mode need be where a member's band peaks. The other methods' modes are matched to those. Anharmonicity, which these values lack, lowers a stretch of H by about 4%, or more if it's hydrogen-bonded. Against 31 measured bands of groups on semiconductors, r²SCAN+rVV10's wavenumbers (with anharmonicity for stretches of H, and otherwise harmonic) are a median 0.6% off, or 12 cm⁻¹, with 12 too high. 30 are within 6%, and the worst is 7% off. Of 23 differences of 20 cm⁻¹ or more between like bands, 23 have the right sign, and their median error is 30%. That passed our marks, which were a median of 2.5%, nine in ten within 6%, four signs in five, and differences to 50%."], "members": [{"member": "at neighbouring atoms of two dimers in one row (Ge–Cl and Ge–H)", "note": "Here it's the mean Ge–H stretch of GeH on three Si.", "r²SCAN+rVV10": 2107.0, "rev-vdW-DF2": 2012.0, "PBEsol": 2038.0}, {"member": "at neighbouring atoms of two dimers in one row (Si–Cl and Ge–H)", "note": "Here it's the mean Ge–H stretch of GeH on three Si.", "r²SCAN+rVV10": 2095.0, "rev-vdW-DF2": 2002.0, "PBEsol": 2034.0}, {"member": "at neighbouring atoms of two dimers in one row (Si–Cl and Sn–H)", "note": "Here it's the mean Sn–H stretch of SnH on three Si.", "r²SCAN+rVV10": 1865.0, "rev-vdW-DF2": 1776.0, "PBEsol": 1812.0}], "agreement": {"margin": 10.0, "all methods": {"on_each_member's_sign": {"agree": 3, "disagree": 0}, "on_each_pair's_order": {"agree": 2, "disagree": 0, "too_close_to_tell": 1}}, "rev-vdW-DF2 against r²SCAN+rVV10": {"on_each_member's_sign": {"agree": 3, "disagree": 0}, "on_each_pair's_order": {"agree": 2, "disagree": 0, "too_close_to_tell": 1}, "mean_difference": -92.3, "mean_absolute_difference_as_percent_of_the_mean_size": 4.6, "mean_absolute_difference_in_changes_between_members_as_percent_of_their_mean_size": 2.5}, "PBEsol against r²SCAN+rVV10": {"on_each_member's_sign": {"agree": 3, "disagree": 0}, "on_each_pair's_order": {"agree": 2, "disagree": 0, "too_close_to_tell": 1}, "mean_difference": -61.0, "mean_absolute_difference_as_percent_of_the_mean_size": 3.0, "mean_absolute_difference_in_changes_between_members_as_percent_of_their_mean_size": 6.6}}}, {"quantity": "the harmonic wavenumber of the highest heavy-atom stretch of Hal on A, before the step, in cm⁻¹", "methods_and_checks": ["Plane-wave PAW DFT on slabs in VASP 6.6.1, with each method's force constants at its own minimum, for the atoms around the named group alone. In the quantity's name, M stands for an added group's central atom, A for one of the face's own atoms other than C, N, O or a chalcogen, and Hal for a halogen. A mean is over r²SCAN+rVV10's modes of that motion, by our code's assignment, whatever their phase or intensity, so neither it nor a highest mode need be where a member's band peaks. The other methods' modes are matched to those. Anharmonicity, which these values lack, lowers a stretch of H by about 4%, or more if it's hydrogen-bonded. Against 31 measured bands of groups on semiconductors, r²SCAN+rVV10's wavenumbers (with anharmonicity for stretches of H, and otherwise harmonic) are a median 0.6% off, or 12 cm⁻¹, with 12 too high. 30 are within 6%, and the worst is 7% off. Of 23 differences of 20 cm⁻¹ or more between like bands, 23 have the right sign, and their median error is 30%. That passed our marks, which were a median of 2.5%, nine in ten within 6%, four signs in five, and differences to 50%."], "members": [{"member": "at neighbouring atoms of two dimers in one row (Ge–Cl and Ge–H)", "note": "Here it's the highest heavy-atom stretch of Cl on Ge.", "r²SCAN+rVV10": 371.0, "rev-vdW-DF2": 350.0, "PBEsol": 364.0}, {"member": "at neighbouring atoms of two dimers in one row (Si–Cl and C–H)", "note": "Here it's the highest heavy-atom stretch of Cl on Si.", "r²SCAN+rVV10": 503.0, "rev-vdW-DF2": 479.0, "PBEsol": 494.0}, {"member": "at neighbouring atoms of two dimers in one row (Si–Cl and Ge–H)", "note": "Here it's the highest heavy-atom stretch of Cl on Si.", "r²SCAN+rVV10": 525.0, "rev-vdW-DF2": 497.0, "PBEsol": 500.0}, {"member": "at neighbouring atoms of two dimers in one row (Si–Cl and Sn–H)", "note": "Here it's the highest heavy-atom stretch of Cl on Si.", "r²SCAN+rVV10": 533.0, "rev-vdW-DF2": 508.0, "PBEsol": 524.0}], "agreement": {"margin": 10.0, "all methods": {"on_each_member's_sign": {"agree": 4, "disagree": 0}, "on_each_pair's_order": {"agree": 4, "disagree": 0, "too_close_to_tell": 2}}, "rev-vdW-DF2 against r²SCAN+rVV10": {"on_each_member's_sign": {"agree": 4, "disagree": 0}, "on_each_pair's_order": {"agree": 5, "disagree": 0, "too_close_to_tell": 1}, "mean_difference": -24.5, "mean_absolute_difference_as_percent_of_the_mean_size": 5.1, "mean_absolute_difference_in_changes_between_members_as_percent_of_their_mean_size": 4.3}, "PBEsol against r²SCAN+rVV10": {"on_each_member's_sign": {"agree": 4, "disagree": 0}, "on_each_pair's_order": {"agree": 4, "disagree": 0, "too_close_to_tell": 2}, "mean_difference": -12.5, "mean_absolute_difference_as_percent_of_the_mean_size": 2.6, "mean_absolute_difference_in_changes_between_members_as_percent_of_their_mean_size": 10.6}}}]}